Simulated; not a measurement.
{"formula": "CaMg2MnS4", "space_group": "I4/mmm", "property": "refractive index and optical absorption", "method": {"name": "r²SCAN by independent particles, moved to HSE06's gap, without excitons, local fields, phonons or spin–orbit coupling", "program": "dft", "known_error": "We have no test on magnets, and in our tests on 54 other crystals with direct gaps over 1.2 eV, it missed the refractive index measured below the gap by 3% on average."}, "notes": ["In a magnet one shift for all transitions is crude, and those within an ion's own shell, which colour many such crystals, are missing.", "The onsets share the error of HSE06's gap. In our tests on eight chalcogenides of divalent manganese, HSE06 missed the measured gap by 0.3 eV on average, and was about 1 eV too narrow in the one oxide.", "The remaining notes are on the crystal's structure and ground state.", "r²SCAN can choose the wrong magnetic order, or give one to a crystal that really has none."], "caution": "The crystal's structure or ground state is in some doubt; see the notes after the results.", "values": {"refractive_index_at_long_wavelengths": 2.3, "electronic_permittivity": 5.27, "refractive_index_at_589_nm": 2.39, "refractive_index_at_589_nm_by_polarisation": {"across c": 2.4, "along c": 2.36}, "birefringence_at_long_wavelengths": 0.027, "birefringence_at_589_nm": 0.04, "abbe_number": 19, "onset_of_direct_absorption_at_1_per_μm_eV": 3.56, "onset_above_band_gap_eV": 0.55, "onset_of_direct_absorption_at_10_per_μm_eV": 4.24, "direct_absorption_at_589_nm_per_μm": 0, "efficiency_of_an_ideal_solar_cell_0.5_μm_thick_by_direct_absorption_percent": 0.8}, "structure": {"cell": {"a": 5.374, "c": 10.542}, "sites": [["Ca", "2a", 0, 0, 0], ["Mg", "4d", 0, 0.5, 0.25], ["Mn", "2b", 0, 0, 0.5], ["S", "4c", 0, 0.5, 0], ["S", "4e", 0, 0, 0.2623]], "relaxed_in": "r²SCAN", "starting_structure": "a calculated one from the Alexandria database"}, "ground_state": {"method": "r²SCAN", "program": "dft", "energy_above_hull_meV_per_atom": 61, "magnetic_order": "antiferromagnetic"}, "notes_on_the_results": {"notes": ["Every transition is moved up by 0.79 eV, which makes the least direct gap 3.54 eV, as in HSE06. The band gap in HSE06 is 3.01 eV, and without phonons nothing is absorbed between the two.", "The transition across r²SCAN's least direct gap is weak: its Kane energy 2|p|²/m is 0.04 eV, as a mean over polarisations (0.05 across c and 0.01 along c). The first transition at that point whose mean Kane energy is 1 eV or more lies 1.83 eV higher.", "The polarisations' onsets lie close together: their spread, from where one reaches 1 per μm to where all do, is 0.03 eV.", "Up to 11 eV, the mean ε₂, smoothed by 0.1 eV, has peaks of 4.1 at 4.8 eV and 10 at 7.3 eV.", "Sunlight (AM1.5G) offers 1.8 mA/cm² above the band gap of 3.01 eV, of which a film 500 nm thick on a mirror, with no reflection at its front, absorbs 0.3 by direct transitions. With only the radiative loss of a perfect absorber with that gap, a film's efficiency would be 0.8%. With so indirect a gap a real film also absorbs with a phonon's help, as silicon does, and could be far more efficient.", "The remaining notes are on the crystal's structure and ground state.", "Without a U, the gap in r²SCAN of a compound with moments on an open d shell can be several times too narrow."]}, "run_times": {"this_property": ["HSE06 single point with band energies (16 atoms, 36 k-points, bands at 5 k-points, spin-polarised): 41 s on 16 vCPUs (AMD EPYC).", "r²SCAN single point with independent-particle optics (16 atoms, 128 k-points, 64-point k-mesh for the optics, 149 bands, k·p interpolation between the k-points, spin-polarised): 47 s on 16 vCPUs (AMD EPYC).", "r²SCAN single point with independent-particle optics (16 atoms, 128 k-points, 1 k-point for the optics, 49 empty bands, spin-polarised): 19 s on 16 vCPUs (AMD EPYC).", "Together these used 29 vCPU-minutes."]}}